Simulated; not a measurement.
{"formula": "C10H30N4NiO6", "space_group": "P-1", "property": "effective masses", "method": {"name": "r²SCAN+rVV10 without spin–orbit coupling or phonons, as the bare bands' conductivity masses, averaged over each edge's carriers at 300 K", "program": "The DFT code and BoltzTraP2 26.3.1"}, "notes": ["A carrier's mass is the harmonic mean over directions.", "The distance to the next band is the least at one k-point, among the states within 0.1 eV of the edge.", "A density-of-states mass is that of one band with both spins which would hold as many carriers.", "The moments are held in their order, which a real crystal may have lost at 300 K. Another order, even of nearly the same energy, can halve or double a heavy mass.", "Values are capped at 50 mₑ. A heavier mass is only rough, and the interpolation's noise can make it far too light.", "Coordinates of k are in the reciprocal axes of the conventional cell.", "The remaining notes are on the crystal's structure and ground state.", "Without a U, the gap in r²SCAN+rVV10 of a compound with moments on an open d shell can be several times too narrow.", "r²SCAN+rVV10 can choose the wrong magnetic order, or give one to a crystal that really has none."], "caution": "Some of these results are doubtful; see the notes after them.", "structure": {"cell": {"a": 6.469, "b": 7.522, "c": 8.707, "alpha": 73.86, "beta": 82.07, "gamma": 77.2}, "sites": [["N", "2i", 0.1551, 0.2118, 0.8521], ["N", "2i", 0.2224, 0.9319, 0.1728], ["H", "2i", -0.0022, 0.3309, 0.1577], ["H", "2i", 0.0152, 0.2908, 0.4732], ["H", "2i", 0.0384, 0.0317, 0.3572], ["H", "2i", 0.0639, 0.3382, 0.8647], ["H", "2i", 0.1195, 0.6111, 0.3709], ["H", "2i", 0.2332, 0.3535, 0.1372], ["H", "2i", 0.2729, 0.8706, 0.4197], ["H", "2i", 0.2773, 0.3354, 0.6167], ["H", "2i", 0.2879, 0.0897, 0.6628], ["H", "2i", 0.2963, 0.201, 0.8962], ["H", "2i", 0.3159, 0.0312, 0.1457], ["H", "2i", 0.3195, 0.8136, 0.1509], ["H", "2i", 0.2994, 0.6218, 0.6733], ["H", "2i", 0.4363, 0.3336, 0.3438], ["H", "2i", 0.4914, 0.4724, 0.804], ["Ni", "1a", 0, 0, 0], ["C", "2i", 0.0196, 0.7396, 0.3964], ["C", "2i", 0.1417, 0.9003, 0.3429], ["C", "2i", 0.1896, 0.2228, 0.6792], ["C", "2i", 0.3681, 0.7352, 0.8598], ["C", "2i", 0.4327, 0.6179, 0.7388], ["O", "2i", 0.0928, 0.4004, 0.1853], ["O", "2i", 0.1715, 0.7977, 0.8845], ["O", "2i", 0.4883, 0.2367, 0.0708]], "relaxed_in": "r²SCAN+rVV10", "starting_structure": "a measured one from the Crystallography Open Database"}, "values": {"electron_mass_mₑ": 43, "electron_masses_by_direction_mₑ": {"at 9° from [10−1]": 18, "at 10° from [101]": "over 50", "at 6° from the normal to the ac plane": "over 50"}, "electron_density_of_states_mass_mₑ": 12, "effective_density_of_conduction_states_at_300_K_per_cm3": 1e+21, "conduction_bottom_at": "Γ", "distance_to_the_next_conduction_band_of_its_spin_eV": 0.3, "distance_to_the_conduction_bottom_of_the_other_spin_eV": 0.68, "hole_mass_mₑ": 28, "hole_masses_by_direction_mₑ": {"along a": 9.6, "at 5° from [01−1]": "over 50", "at 14° from [011]": "over 50"}, "hole_density_of_states_mass_mₑ": 11, "effective_density_of_valence_states_at_300_K_per_cm3": 9.1e+20, "valence_top_at": "zone-boundary point k = (0, 0.5, 0.5)", "distance_to_the_next_valence_band_of_its_spin_eV": 0.73, "distance_to_the_valence_top_of_the_other_spin_eV": 0.85}, "ground_state": {"method": "r²SCAN+rVV10", "program": "dft", "energy_above_hull_meV_per_atom": 59, "magnetic_order": "ferromagnetic", "kind_of_order_is_decided_in_this_method": false}, "notes_on_the_results": {"notes": ["Electrons, whose edge lies at Γ: 17.9 mₑ at 9° from [10−1], 98 at 10° from [101] and 310 at 6° from the normal to the ac plane, with a harmonic mean of 43.3. Their density-of-states mass, that of one band with both spins which would hold as many carriers as all their valleys do, is 11.8 mₑ. At the edge's own wavevector, the next band of its spin lies 0.42 eV higher. Among the states within 0.1 eV of the edge, that vertical distance falls to about 0.30 eV. The other spin's edge lies about 0.68 eV higher.", "Holes, whose edge lies at the zone-boundary point k = (0, 0.5, 0.5): 9.64 mₑ along a, 620 at 5° from [01−1] and 1700 at 14° from [011], with a harmonic mean of 28.3. Their density-of-states mass, that of one band with both spins which would hold as many carriers as all their valleys do, is 11.0 mₑ. At the edge's own wavevector, the next band of its spin lies 0.89 eV lower. Among the states within 0.1 eV of the edge, that vertical distance falls to about 0.73 eV. The other spin's edge lies about 0.85 eV lower.", "The gap of these bands, 2.85 eV, is well under HSE06's, 5.10, but HSE06 can overstate the gaps of such compounds, so either may be the nearer.", "The remaining notes are on the crystal's structure and ground state.", "Its volume ends 7% smaller than in the measured structure from which it began. The calculation leaves out thermal and zero-point expansion.", "The magnetic order is undecided, since the lowest states are too close to rank with confidence."], "on_the_method": {"known_error": "We have no test on magnets or on crystals of molecules or on bands as narrow as its electrons' and holes', whose masses depend strongly on the functional, and whose real carriers often hop as small polarons."}}, "run_times": {"this_property": ["r²SCAN+rVV10 single point with band energies, 5 runs (51 atoms, 120 k-points, spin-polarised): from 27 s (bands at 1 k-point) to 74 s (bands at 320 k-points) on 16 vCPUs (AMD EPYC), summing to 4.8 min.", "BoltzTraP2, band interpolation and Boltzmann transport (51 atoms, 3 bands, 129 irreducible k-points): 3 s on 4 vCPUs (AMD EPYC).", "Together these used 78 vCPU-minutes."]}}